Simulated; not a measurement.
{"formula": "KRuAsO6", "space_group": "P312", "property": "orbital make-up of the electronic states", "method": {"name": "r²SCAN, with Löwdin's projections of the states", "program": "our DFT code", "known_error": "In our tests on 61 crystals, our DFT code and VASP agreed within 0.05 eV on a centre and 1 point on a share nine times in ten, but another choice of orbitals often changes a share by 10 to 60% of itself, and typically moves a centre by 0.1 eV, or by 0.3 for an early metal's d and 0.7 for a metal's p."}, "notes": ["Our DFT code projects the states on free atoms' orbitals, made orthogonal by Löwdin's method, and our own script averages over energy, so counts and shares are approximate.", "A shell's centre is the mean energy of the middle 80% of its filled states, over all its element's atoms, and its marks are the means around their 10% and 90% points. Its count includes its share of the bonds, so a formally empty shell has one too.", "What a shell has below the lowest energy that is counted, as in the 2s bands of N, O and F, is left out, so its count can be short.", "Energies are from the valence-band top, and states are counted down to −12 eV, or −17 for K 3p and As 4s. A shell may have gaps between its marks, so its centre is a mean and needn't be a level. Weight in a distant band can pull a mark far out, and the centre too.", "The shares of the highest filled and the lowest empty state are means over any states that are degenerate with them. Those within 0.3 eV can differ, since a flatter band nearby can outweigh that state.", "The rest of the states lies in shells that aren't named, such as most elements' outer s, or in no orbital, as between the atoms. Most metals' empty p shells aren't projected on, so their neighbours' counts and shares take in part of that weight."], "caution": "The crystal's structure or ground state is in some doubt; see the notes after the results.", "values": {"filled_shells": {"K 3p": {"electrons_per_atom": 6.0, "centre_eV": -11.76, "lower_mark_eV": -11.8, "upper_mark_eV": -11.7}, "Ru 4d": {"electrons_per_atom": 5.5, "centre_eV": -4.74, "lower_mark_eV": -7.2, "upper_mark_eV": -0.3}, "As 4s": {"electrons_per_atom": 0.7, "centre_eV": -9.62, "lower_mark_eV": -10.3, "upper_mark_eV": -4.0}, "As 4p": {"electrons_per_atom": 1.1, "centre_eV": -6.1, "lower_mark_eV": -7.5, "upper_mark_eV": -3.1}, "O 2p": {"electrons_per_atom": 4.8, "centre_eV": -3.57, "lower_mark_eV": -7.0, "upper_mark_eV": -1.7}}, "shares_within_0.3_eV_of_the_valence_band_top_percent": {"Ru 4d": 52, "O 2p": 42, "As 4p": 2, "As 4s": 1, "the rest": 3}, "shares_within_0.3_eV_of_the_conduction_band_bottom_percent": {"Ru 4d": 48, "O 2p": 47, "As 4p": 1, "the rest": 4}, "shares_of_the_highest_filled_state_percent": {"Ru 4d": 53, "O 2p": 43, "As 4p": 2, "the rest": 2}, "shares_of_the_lowest_empty_state_percent": {"Ru 4d": 53, "O 2p": 40, "the rest": 6}}, "structure": {"cell": {"a": 5.06, "c": 5.861}, "sites": [["K", "1a", 0, 0, 0], ["Ru", "1d", "1/3", "2/3", 0.5], ["As", "1f", "2/3", "1/3", 0.5], ["O", "6l", 0.4208, 0.0077, 0.6864]], "relaxed_in": "r²SCAN", "starting_structure": "a calculated one from the Alexandria database"}, "ground_state": {"method": "r²SCAN", "program": "our DFT code", "energy_above_hull_meV_per_atom": 68, "magnetic_order": "none"}, "notes_on_the_results": {"notes": ["The highest energy at which K 3p holds most of the states is −11.71 eV, and the next band begins 1.15 eV above that.", "The remaining notes are on the crystal's structure and ground state.", "Started from a learned potential's guess instead, DFT relaxes the crystal into another form, with space group C2 and 14.46 Å³ per atom, which is 15 meV per atom lower, and which the energy above the hull doesn't count.", "In r²SCAN, a gap as narrow as this crystal's is often half the real one, or less."]}, "run_times": {"this_property": ["Our DFT code, r²SCAN single point with density of states (9 atoms, 245 k-points, 1,690-point k-mesh for the density of states): 19 s on 16 vCPUs (Intel Xeon)."]}}